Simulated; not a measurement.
{"formula": "KRuIrO6", "space_group": "P312", "property": "effective masses", "method": {"name": "r²SCAN without spin–orbit coupling or phonons, as the bare bands' conductivity masses, averaged over each edge's carriers at 300 K", "program": "The DFT code and BoltzTraP2 26.3.1"}, "notes": ["A carrier's mass is the harmonic mean over directions.", "The distance to the next band is the least at one k-point, among the states within 0.1 eV of the edge.", "A density-of-states mass is that of one band with both spins which would hold as many carriers.", "The moments are held in their order, which a real crystal may have lost at 300 K. Another order, even of nearly the same energy, can halve or double a heavy mass.", "Coordinates of k are in the reciprocal axes of the conventional cell.", "The remaining notes are on the crystal's structure and ground state.", "The ground state's two gaps alone don't show whether spin–orbit coupling has inverted the bands.", "With spin–orbit coupling a gap in r²SCAN is usually too narrow, unless the bands are inverted, so it needn't be nearer the real one than the gap without.", "The magnetic orders were compared without spin–orbit coupling, which is strong on Ru and Ir, and can change which is lowest.", "r²SCAN can choose the wrong magnetic order, or give one to a crystal that really has none."], "caution": "Some of these results are doubtful; see the notes after them.", "structure": {"cell": {"a": 5.227, "c": 5.788}, "sites": [["K", "1a", 0, 0, 0], ["Ru", "1d", "1/3", "2/3", 0.5], ["Ir", "1f", "2/3", "1/3", 0.5], ["O", "6l", -0.0011, 0.3829, 0.6785]], "relaxed_in": "r²SCAN", "starting_structure": "a calculated one from the Alexandria database"}, "values": {"electron_mass_mₑ": 8.6, "electron_masses_by_direction_mₑ": {"in the ab plane": 10, "along c": 6.4}, "electron_density_of_states_mass_mₑ": 6.8, "effective_density_of_conduction_states_at_300_K_per_cm3": 4.4e+20, "conduction_bottom_at": "near k = (0.34, 0.33, 0.01)", "distance_to_the_next_conduction_band_of_its_spin_eV": 0.24, "distance_to_the_conduction_bottom_of_the_other_spin_eV": 0.42, "hole_mass_mₑ": 0.96, "hole_masses_by_direction_mₑ": {"in the ab plane": 0.66, "along c": 11}, "hole_density_of_states_mass_mₑ": 1.7, "effective_density_of_valence_states_at_300_K_per_cm3": 5.4e+19, "valence_top_at": "near k = (0.34, 0.33, 0.01)", "distance_to_the_next_valence_band_of_its_spin_eV": 0.5, "distance_to_the_valence_top_of_the_other_spin_eV": 0.04}, "ground_state": {"method": "r²SCAN", "program": "dft", "energy_above_hull_meV_per_atom": 33, "magnetic_order": "ferrimagnetic"}, "notes_on_the_results": {"notes": ["Spin–orbit coupling, which is left out, takes much of r²SCAN's gap, so the real masses may be far from these, and even several times lighter.", "The gap of these bands, 0.27 eV, is well under HSE06's, 1.37, but HSE06 can overstate the gaps of such compounds, so either may be the nearer.", "The real crystal may be a metal, without these band edges.", "The remaining notes are on the crystal's structure and ground state.", "Without a U, the gap in r²SCAN of a compound with moments on an open d shell can be several times too narrow."], "on_the_method": {"known_error": "We have no test on magnets or on bands as narrow as its electrons', whose masses depend strongly on the functional, and whose real carriers often hop as small polarons."}}, "run_times": {"this_property": ["r²SCAN single point with band energies, 5 runs (9 atoms, 392 k-points, spin-polarised): from 6 s (bands at 55 k-points) to 46 s (bands at 320 k-points) on 16 vCPUs, summing to 1.9 min.", "r²SCAN single point with band energies (9 atoms, 392 k-points, bands at 2 k-points, spin-polarised): 34 s on 4 vCPUs (Intel Xeon).", "BoltzTraP2, band interpolation and Boltzmann transport (9 atoms, 8 bands, 499 irreducible k-points): 9 s on 4 vCPUs (AMD EPYC).", "Together these used 33 vCPU-minutes."]}}